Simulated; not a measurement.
{"film": "amorphous Ga–Zn oxide (Ga:Zn = 5:1)", "defect": "an oxygen vacancy", "method": "Plane-wave PAW DFT in VASP 6.6.1, with the potentials In_d, Ga_d_GW, Zn, O and H, at 450 eV, in a periodic amorphous cell of about 72 metal atoms, made self-consistent at the one k-point (¼, ¼, ¼). Each run begins with a rough one in PBEsol, which in a charged cell gives a BRMIX warning, as it starts from neutral atoms. Every run is a single point at a structure that r²SCAN relaxed in our DFT code, in a cell that a learned potential had quenched. A defect's structure is a minimum from a search about one site. It needn't be the lowest there, nor its charge the stable one. The cell has one defect for about 100 O, and a uniform background cancels any charge. Its O are matched to the perfect film's by the least movement, which also names any vacant site, and a distance from the defect is from the nearest of that site and its H. r²SCAN and LAK are meta-GGAs, and HSE06 is a screened hybrid. A hyperfine coupling, as ESR or ENDOR sees it, is between the cell's one unpaired electron and a nucleus, with the atoms at rest, scalar relativity and no spin–orbit coupling. It has an isotropic (Fermi contact) part and a dipolar one, and its principal values include both. The core's polarisation is included for O, and left out for the metals. The nuclear g-factors are 5.586 for ¹H, −0.758 for ¹⁷O, 1.231 for ¹¹⁵In, 1.344 for ⁶⁹Ga and 0.350 for ⁶⁷Zn, from PySCF's table. An atom's spin is that within its own sphere, so the atoms' spins add up to less than one, and H's small sphere holds only about 37% of a neutral H atom's. The spread is the share of the atoms over which the spin lies, by the participation ratio of their spins' sizes. The pattern's standard deviation is that in field of all the ESR lines together, resolved splittings included, from the couplings of all the cell's In, Ga and H, taken as those isotopes, over all directions, at a g of 2 and in a much greater field. It isn't one line's width, and where one nucleus gives most of it, ESR may see separate lines. In, Ga and Zn count as bonded to O within 2.65, 2.35 and 2.5 Å, and to H within 2.45, 2.2 and 2.25, and H to O within 1.3.", "film's_making": "The film is modelled by 8 cubic, periodic and stoichiometric cells of 174 atoms, with no surface and no hydrogen of their own. A learned potential cooled each from a melt, at 10 K/ps from 1,900 to 700 K, at no pressure. r²SCAN relaxed the cells to zero pressure, though a cube keeps a shear stress of about 1 GPa, and aged them: it put a vacancy (neutral, and +2) or a proton at each O, or a hydride beside each metal atom, relaxed, undid that and relaxed again, and kept any form that was over 0.04 eV lower with no O–O or metal–metal bond. A wider search can still find lower ones. A sputtered or ALD film isn't made so, and its structure may differ.", "known_errors": "Such a form is almost never the stable one, and many sites have none. Of about 2,100, 99% lay over the mean of the two neighbouring charges in HSE06, and a neutral H atom by 1.7 to 3.2 eV. In eight small radicals in r²SCAN, each element's largest principal values were on average within 3% of those of PySCF with all electrons. In another, whose spin lies in a p orbital of O, r²SCAN's isotropic part there was 50% too large, and HSE06's 4%. At a Zn with spin in its d shell, the core's term that is left out can exceed the isotropic coupling. In six defects' cells in r²SCAN, four k-points moved the largest isotropic coupling by at most 3%, though in three the gap closed, so a larger cell, which wasn't tried, might not hold the electron so. LAK's and HSE06's values are at r²SCAN's structure, and would differ at their own. No second code has repeated a film.", "lab_check": "Against the largest principal values at ten nuclei, of interstitial Zn in ZnSe, H in CaF₂, muonium in MgO and the radicals ZnH, GaO and InO, HSE06's median miss was 5%, with eight within 30%, which passes our bars of 15% and three quarters. r²SCAN's was 5%, and LAK's 6%. But the only Ga and In among them, in GaO and InO, were 46 and 68% too small in HSE06, 30 and 44% in r²SCAN, and 10 and 12% in LAK. We found no measured coupling of a vacancy, or in a film.", "series": "Hyperfine couplings: oxygen vacancies in amorphous Ga–Zn oxide (Ga:Zn = 5:1)", "cell": {"name": "cell 1, site 151", "atoms_with_no_defect": "Ga60 Zn12 O102", "side_Å": 12.77, "film's_density_g/cm³": 5.2}, "charge": "+1", "metals_about_the_vacant_site_in_the_perfect_film": "Ga2Zn2", "atoms_within_4_Å_of_the_defect_or_described_below,_by_their_numbers_in_this_cell,_xyz_in_Å": "the vacant site: 0.00 0.00 0.00; Ga 48: -1.76 -0.18 0.36; Zn 62: 1.20 -0.25 1.56; Zn 69: -0.04 2.16 0.55; O 88: -1.65 -0.37 -1.50; Ga 29: -0.03 -0.81 -2.20; O 156: 1.63 1.55 1.15; O 99: 1.58 0.09 -2.28; O 92: -0.35 2.39 -1.39; O 154: -1.07 1.52 2.13; O 157: -2.09 -2.04 0.53; O 141: 2.14 -1.80 1.17; O 143: 0.54 -2.48 -1.70; Ga 39: 1.13 1.89 -2.38; Ga 3: 1.75 -2.78 -0.31; O 87: -3.13 1.03 0.61; O 167: 0.77 -0.34 3.42; O 146: -0.72 -0.40 -3.86; O 129: 0.36 -3.80 0.99; Ga 54: -1.30 -3.37 1.64; Ga 35: -0.36 1.13 3.79; Ga 25: -2.62 -0.39 -3.20; Ga 16: -3.07 -2.80 -0.85", "electrons": "one more than O²⁻, OH⁻, H⁻ and H₂ need", "spin's_spread": {"r²SCAN": 0.036, "LAK": 0.036, "HSE06": 0.032}, "atom_with_the_most_spin_in_its_sphere": {"r²SCAN": "Ga 48", "LAK": "Ga 48", "HSE06": "Ga 48"}, "nuclei,_which_are_any_H_and_the_atoms_with_the_most_spin_or_contact_density": [{"nucleus": "⁶⁹Ga of atom 48", "neighbours": "O at 1.85, 1.88 and 1.89 Å; nearest metal Zn at 2.91 Å", "from_the_defect_Å": 1.8, "in_the_perfect_film": "O at 1.83, 1.87, 1.90, 2.00 and 2.18 Å; nearest metal Zn at 2.88 Å", "moved_from_there_Å": 0.14, "spin_in_s,_p_and_d": {"r²SCAN": "0.130 0.100 0.005", "LAK": "0.133 0.100 0.004", "HSE06": "0.134 0.102 0.008"}, "isotropic_coupling_MHz": {"r²SCAN": 2558, "LAK": 2630, "HSE06": 2603}, "principal_values_MHz": {"r²SCAN": [2495, 2499, 2681], "LAK": [2561, 2566, 2762], "HSE06": [2537, 2541, 2732]}}, {"nucleus": "¹⁷O of atom 154", "neighbours_(and_how_many_O_each_metal_has)": "Ga at 1.85 Å (5 O), Ga at 1.86 Å (5 O), Zn at 1.99 Å (4 O)", "from_the_defect_Å": 2.82, "in_the_perfect_film": "Ga at 1.87 Å (5 O), Ga at 1.88 Å (5 O), Zn at 2.10 Å (5 O), Ga at 2.18 Å (5 O)", "moved_from_there_Å": 0.36, "spin_in_s,_p_and_d": {"r²SCAN": "0.010 0.071 0.000", "LAK": "0.010 0.073 0.000", "HSE06": "0.011 0.068 0.000"}, "isotropic_coupling_MHz": {"r²SCAN": -93, "LAK": -97, "HSE06": -93}, "principal_values_MHz": {"r²SCAN": [-78, -79, -121], "LAK": [-83, -83, -124], "HSE06": [-79, -79, -122]}}, {"nucleus": "¹⁷O of atom 157", "neighbours_(and_how_many_O_each_metal_has)": "Ga at 1.86 Å (4 O), Ga at 1.89 Å (3 O), Ga at 1.90 Å (4 O)", "from_the_defect_Å": 2.96, "in_the_perfect_film": "Ga at 1.86 Å (4 O), Ga at 1.87 Å (5 O), Ga at 1.93 Å (5 O)", "moved_from_there_Å": 0.2, "spin_in_s,_p_and_d": {"r²SCAN": "0.008 0.043 0.000", "LAK": "0.008 0.047 0.000", "HSE06": "0.008 0.040 0.000"}, "isotropic_coupling_MHz": {"r²SCAN": -69.1, "LAK": -70.0, "HSE06": -67.7}, "principal_values_MHz": {"r²SCAN": [-59.9, -60.4, -86.9], "LAK": [-61.1, -61.3, -87.7], "HSE06": [-58.7, -59.4, -85.1]}}, {"nucleus": "⁶⁷Zn of atom 62", "neighbours": "O at 1.86, 1.89 and 1.91 Å; nearest metal Zn at 2.89 Å", "from_the_defect_Å": 1.98, "in_the_perfect_film": "O at 1.88, 1.97, 1.99 and 2.01 Å; nearest metal Ga at 2.81 Å", "moved_from_there_Å": 0.25, "spin_in_s,_p_and_d": {"r²SCAN": "0.004 0.017 0.016", "LAK": "0.002 0.017 0.017", "HSE06": "0.005 0.019 0.013"}, "isotropic_coupling_MHz": {"r²SCAN": 16.3, "LAK": 7.3, "HSE06": 19.7}, "principal_values_MHz": {"r²SCAN": [9.8, 13.0, 26.2], "LAK": [0.3, 3.7, 17.9], "HSE06": [13.5, 16.1, 29.4]}}, {"nucleus": "⁶⁹Ga of atom 25", "neighbours": "O at 1.84, 1.89, 1.95, 2.01 and 2.02 Å; nearest metal Ga at 2.81 Å", "from_the_defect_Å": 4.15, "in_the_perfect_film": "O at 1.86, 1.90, 1.91, 1.98 and 2.02 Å; nearest metal Ga at 2.93 Å", "moved_from_there_Å": 0.07, "spin_in_s,_p_and_d": {"r²SCAN": "0.005 0.005 0.001", "LAK": "0.005 0.005 0.001", "HSE06": "0.005 0.005 0.001"}, "isotropic_coupling_MHz": {"r²SCAN": 103, "LAK": 93, "HSE06": 90}, "principal_values_MHz": {"r²SCAN": [99, 100, 110], "LAK": [89, 89, 100], "HSE06": [87, 87, 98]}}, {"nucleus": "⁶⁹Ga of atom 16", "neighbours": "O at 1.86, 1.86, 1.88 and 1.89 Å; nearest metal Ga at 3.09 Å", "from_the_defect_Å": 4.24, "in_the_perfect_film": "O at 1.89, 1.92, 1.93, 1.96 and 2.13 Å; nearest metal Ga at 3.00 Å", "moved_from_there_Å": 0.24, "spin_in_s,_p_and_d": {"r²SCAN": "0.004 0.002 0.001", "LAK": "0.004 0.002 0.001", "HSE06": "0.004 0.002 0.001"}, "isotropic_coupling_MHz": {"r²SCAN": 86.2, "LAK": 78.8, "HSE06": 72.9}, "principal_values_MHz": {"r²SCAN": [84.1, 84.3, 90.2], "LAK": [76.5, 76.7, 83.3], "HSE06": [70.7, 71.0, 76.8]}}], "ESR_pattern's_standard_deviation_mT": {"whole": {"r²SCAN": 102.4, "LAK": 105.2, "HSE06": 104.2}, "without_the_nucleus_that_adds_most": {"r²SCAN": 6.1, "LAK": 5.5, "HSE06": 5.3}}, "run_times": ["r²SCAN single point with spin, and hyperfine couplings, in VASP (173 atoms): 2,418 s on 16 vCPUs (AMD EPYC).", "LAK single point with spin, and hyperfine couplings, in VASP (173 atoms): 1,114 s on 16 vCPUs (AMD EPYC).", "HSE06 single point with spin, and hyperfine couplings, in VASP (173 atoms): 4,482 s on 32 vCPUs (AMD EPYC)."]}